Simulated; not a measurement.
{"formula": "Mg3Pt", "space_group": "P6_3cm", "property": "plasma frequency and Fermi velocity", "method": {"name": "r²SCAN", "program": "The DFT code and BoltzTraP2 26.3.1", "known_error": "In our tests on 28 metals, its plasma frequencies missed the measured ones by 13% in the median and were mostly too high, most of all in the magnets Fe and FeSn, at 1.7 and 2.6 times the measured."}, "notes": ["BoltzTraP2 interpolated the bands from 12704 irreducible k-points. The sums over the Fermi surface are at 300 K, without spin–orbit coupling. The plasma frequency is Drude's, unscreened. All electrons are taken to have one mean free path λ, which isn't calculated. Correlations that make electrons heavier are left out."], "structure": {"cell": {"a": 7.909, "c": 8.322}, "sites": [["Mg", "2a", 0, 0, 0], ["Mg", "4b", "1/3", "2/3", 0.1116], ["Mg", "6c", 0.2832, 0, 0.2388], ["Mg", "6c", 0.3742, 0, 0.8962], ["Pt", "6c", 0.3281, 0, 0.5678]], "relaxed_in": "r²SCAN", "starting_structure": "a calculated one from the Materials Project"}, "values": {"plasma_frequency_eV": 4.73, "rms_fermi_velocity_1e5_m_per_s": 6.11, "resistivity_times_mean_free_path_1e-16_ohm_m2": 14.6, "lowest_plasma_frequency_eV": 4.65, "highest_plasma_frequency_eV": 4.77, "resistivity_times_mean_free_path_along_best_axis_1e-16_ohm_m2": 14.0, "resistivity_times_mean_free_path_along_worst_axis_1e-16_ohm_m2": 14.9}, "ground_state": {"method": "r²SCAN", "program": "dft", "energy_above_hull_meV_per_atom": 0, "magnetic_order": "none"}, "notes_on_the_results": {"notes": ["The plasma frequency is 4.77 eV in the ab plane and 4.65 along c, with a root mean square of 4.73. On their own k-mesh, these sums have 0.43 states per eV and atom at the Fermi level.", "The resistivity times λ is 14.9 × 10⁻¹⁶ Ω m² in the ab plane and 14.0 along c, with a harmonic mean of 14.6."]}, "run_times": {"this_property": ["r²SCAN single point with band energies, 37 runs (24 atoms, 5×5×5 k-mesh): from 21 s (bands at 28 k-points) to 3.6 min (bands at 794 k-points) on 16 vCPUs (AMD EPYC), summing to 85 min.", "BoltzTraP2, band interpolation and Boltzmann transport, 6 runs (24 atoms): from 5 s (10 bands, 28 irreducible k-points) to 36 s (10 bands, 1,728 irreducible k-points) on 4 vCPUs (AMD EPYC), summing to 77 s.", "BoltzTraP2, band interpolation and Boltzmann transport, 2 runs (24 atoms, 10 bands): 3.0 min (4,784 irreducible k-points) and 16 min (12,704 irreducible k-points) on 32 vCPUs (AMD EPYC).", "Together these used 33 vCPU-hours."]}}